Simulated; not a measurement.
{"material": "I4/mcm TiSb₂(101) on Fd-3m LuIr₂(110)", "family": "joints between two conductors", "design": {"substrate": "LuIr2", "film": "TiSb2", "fit": 1}, "method": "One abrupt interface between two stoichiometric slabs in vacuum, at 0 K, with the film strained to the substrate. Indices are on the axes of each space group's standard setting. Each crystal was relaxed beforehand in r²SCAN+rVV10 in VASP. The learned potential PET-MAD ranked its faces and endings, and with D3 chose the arrangement, and but for magnetic metals and some other magnets set the film's thinning and inner displacements and each slab's far face, which DFT holds as they are. r²SCAN+rVV10 in our DFT code (PAW, 480 eV, dipole correction) relaxed up to 6 Å on each side of the interface, and the same atoms of each slab alone, for up to three pairs of endings. The values are those of the pair with the highest work of separation less the cost of its two cuts, which is the potential's less what the bare slabs gain in DFT.", "check_against_measurements": {"summary": "The works were compared with published values for 30 pairs. The 6 pairs of solid elements, whose values rest on estimated surface energies, were 0.27 J/m² off (root mean square), but the 24 of a metal on a carbide, nitride or boride, mostly measured as liquid drops and then raised by 28% (the median by which the solid metals' calculated surface energies exceed their liquids' measured surface tensions), were 1.3 J/m² too high on average, and their differences hardly beat predicting none (1.15 against 1.26 J/m²). The work functions of 41 faces, nearly all of elements, were 0.31 eV off, and 0.11 eV too low on average. Works between other compounds, and the distance, are unchecked. About a fifth of the library was added after this comparison: most of its magnets, ordered alloys and semimetals, every crystal of over 24 atoms, and those with Pr, Nd or a noble gas.", "properties": {"work of separation": {"bar": "missed, with an error in a change of 1.18 J/m², against a bar of 0.45 and 1.44 for predicting no change", "least_change_taken_as_resolved": "1.45 J/m²"}, "contact potential": {"bar": "missed, with an error in a change of 0.41 eV, against a bar of 0.30 and 0.82 for predicting no change", "least_change_taken_as_resolved": "0.45 eV"}}}, "known_limit": "Where our DFT code holds a lanthanide's 4f shell in the core, it uses pslibrary's PAW files with an added f projector. That projector was set by agreement with VASP, so a repeat in VASP isn't wholly independent.", "warnings": ["The 4f electrons of Lu are held in the core, as for a trivalent atom, by pslibrary's PAW files with an added f projector that was set by agreement with VASP.", "Nothing tests how far the two crystals would react in time, or whether this interface could be grown. Other faces, endings or oxygen contents can give very different values."], "caution": "Some of these results are doubtful; see the notes after them.", "substrate": {"formula": "LuIr2", "space_group": "Fd-3m", "lattice_lengths_A": [7.431, 7.431, 7.431], "face": "(110)", "cells_in_the_ending": 1, "outer_planes_before_relaxing": "Ir₂, Lu₂Ir₂ at 1.3 Å, Ir₂ at 2.6 Å", "on_the_relaxed_bare_face": "each element's outermost atom lies at a depth of 0.0 Å for Ir and 1.0 Å for Lu", "bare_work_function_eV": 4.71}, "film": {"formula": "TiSb2", "space_group": "I4/mcm", "lattice_lengths_A": [6.677, 6.677, 5.785], "face": "(101)", "cells_in_the_ending": 1, "outer_planes_before_relaxing": "Sb, Ti at 0.4 Å, Sb at 0.9 Å, Sb at 2.2 Å", "on_the_relaxed_bare_face": "each element's outermost atom lies at a depth of 0.0 Å for Sb and 0.9 Å for Ti", "note": "The lattice lengths are the unstrained crystal's, and the bare levels the strained film's.", "bare_work_function_eV": 4.39}, "fit": "4 cells of TiSb₂(101) on 3 of LuIr₂(110), with [10-1] along [1-1-2], in 117.1 Å² and 162 atoms; the film is strained by +3.0% and −3.6% in the plane and +0.2% along its normal", "values": {"work_of_separation_J_per_m2": 3.24, "shortest_distance_across_A": 2.4, "contact_potential_eV": -0.32}, "standard_errors": {}, "definitions": {"work_of_separation_J_per_m2": "The energy to part the interface into two relaxed slabs, with the film still strained.", "shortest_distance_across_A": "The shortest distance between an atom of the substrate and one of the film.", "contact_potential_eV": "The film's work function less the substrate's, on the bare faces that join."}, "search": ["the learned potential PET-MAD, with D3's dispersion, relaxed 64 placings of 3 pairs of endings, and has a work of separation of 3.62 J/m² for this one", "LuIr₂ ends, before relaxing and in one cell of its face, in Ir₂, Lu₂Ir₂ at 1.3 Å, Ir₂ at 2.6 Å", "TiSb₂ ends, before relaxing and in one cell of its face, in Sb, Ti at 0.4 Å, Sb at 0.9 Å, Sb at 2.2 Å"], "other_endings": ["in the same DFT with LuIr₂ ending in Ir, Lu₂Ir₂ at 1.3 Å, Ir₂ at 2.6 Å (the cut goes through a plane of Ir₂, and leaves it partly filled, with Ir), which ranks 0.39 J/m² behind: contact potential +0.01 eV and work of separation 2.77 J/m², with a bare work function of 4.38 eV for LuIr₂ and Ti–Ir nearest across (its joined cell's furthest atom, of Ti, moved 1.43 Å; less sure, for a rearranged joined cell)", "in the same DFT with LuIr₂ ending in Lu₂Ir₂, Ir₂ at 1.3 Å, Lu₂Ir₂ at 2.6 Å, which ranks 0.92 J/m² behind: contact potential +0.47 eV and work of separation 2.29 J/m², with a bare work function of 3.92 eV for LuIr₂ and Ti–Ir nearest across (its joined cell's furthest atom, of Sb, moved 1.28 Å; less sure, for a rearranged joined cell)"], "bonding": "shortest distance across 2.40 Å (Ti–Ir, the film's atom first); contacts within 1.17 times their covalent radii and 0.7 Å of both atoms' shortest: Ti–Ir 6.0 per nm² at 2.40–2.73 Å, Sb–Ir 12.0 per nm² at 2.57–3.12 Å, Ti–Lu 0.9 per nm² at 3.11 Å, Sb–Lu 3.4 per nm² at 3.13–3.26 Å", "structure": {"cell_A": [[5.254, 7.431, 0.0], [-10.508, 7.431, 0.0], [0.0, 0.0, 38.4]], "symbols": "Lu Lu Ir Ir Ir Ir Lu Lu Ir Ir Ir Ir Lu Lu Ir Ir Ir Ir Lu Lu Ir Ir Ir Ir Lu Lu Ir Ir Ir Ir Lu Lu Ir Ir Ir Ir Lu Lu Ir Ir Ir Ir Lu Lu Ir Ir Ir Ir Lu Lu Ir Ir Ir Ir Lu Lu Ir Ir Ir Ir Lu Lu Ir Ir Ir Ir Lu Lu Ir Ir Ir Ir Lu Lu Ir Ir Ir Ir Lu Lu Ir Ir Ir Ir Lu Lu Ir Ir Ir Ir Sb Ti Sb Sb Ti Sb Sb Ti Sb Sb Ti Sb Sb Ti Sb Sb Ti Sb Sb Ti Sb Sb Ti Sb Sb Ti Sb Sb Ti Sb Sb Ti Sb Sb Ti Sb Sb Ti Sb Sb Ti Sb Sb Ti Sb Sb Ti Sb Sb Ti Sb Sb Ti Sb Sb Ti Sb Sb Ti Sb Sb Ti Sb Sb Ti Sb Sb Ti Sb Sb Ti Sb", "substrate_atoms": 90, "positions_from_the_learned_potential_A": [[-5.25, 9.41, 6.79], [-2.62, 7.3, 6.79], [-1.31, 12.07, 6.89], [-3.94, 12.07, 6.89], [-2.62, 10.12, 7.82], [-5.25, 14.03, 7.82], [-2.62, 12.98, 9.33], [-5.25, 11.17, 9.33], [-3.94, 8.36, 9.3], [-1.31, 8.36, 9.3], [-5.25, 13.93, 10.54], [-2.63, 10.22, 10.54], [-5.25, 9.29, 11.87], [-2.63, 7.43, 11.87], [-1.31, 12.07, 11.87], [-3.94, 12.07, 11.87], [-2.64, 10.22, 13.17], [-5.25, 13.95, 13.16], [-2.62, 12.99, 14.48], [-5.23, 11.14, 14.45], [-3.94, 8.36, 14.52], [-1.33, 8.35, 14.44], [-5.29, 13.97, 15.81], [-2.53, 10.19, 15.83], [-5.3, 9.36, 17.07], [-2.61, 7.38, 17.25], [-6.55, 4.65, 17.22], [-3.96, 12.06, 16.91], [-2.87, 10.12, 18.42], [-5.17, 13.88, 18.47], [0.01, 1.98, 6.79], [-7.88, 7.3, 6.79], [-6.56, 12.07, 6.89], [1.32, 4.64, 6.89], [-7.88, 10.12, 7.82], [-0.0, 6.6, 7.82], [2.63, 5.55, 9.33], [0.0, 3.73, 9.33], [-9.19, 8.36, 9.3], [-6.56, 8.36, 9.3], [0.0, 6.5, 10.54], [-7.88, 10.22, 10.54], [0.0, 1.86, 11.87], [-7.88, 7.43, 11.87], [-6.57, 12.07, 11.87], [1.31, 4.64, 11.87], [-7.89, 10.18, 13.12], [0.01, 6.51, 13.15], [2.63, 5.55, 14.44], [-0.03, 3.71, 14.47], [-9.19, 8.35, 14.5], [-6.57, 8.35, 14.45], [-0.02, 6.61, 15.8], [-7.85, 10.22, 15.72], [0.07, 1.9, 17.2], [-7.88, 7.26, 17.17], [-6.59, 12.07, 17.12], [1.32, 4.68, 16.9], [-8.05, 10.13, 18.32], [0.16, 6.49, 18.39], [0.01, 9.41, 6.79], [2.63, 7.3, 6.79], [-1.31, 4.64, 6.89], [-3.94, 4.64, 6.89], [-2.62, 2.69, 7.82], [-5.25, 6.6, 7.82], [-2.62, 5.55, 9.33], [-5.25, 3.73, 9.33], [1.32, 8.36, 9.3], [-1.31, 0.93, 9.3], [-5.25, 6.5, 10.54], [-2.63, 2.79, 10.54], [0.0, 9.29, 11.87], [2.63, 7.43, 11.87], [-1.31, 4.64, 11.87], [-3.94, 4.64, 11.87], [-2.63, 2.79, 13.15], [-5.23, 6.5, 13.17], [-2.66, 5.59, 14.53], [0.0, 11.12, 14.59], [1.31, 8.37, 14.44], [-1.31, 0.94, 14.45], [-5.32, 6.49, 15.81], [-2.68, 2.79, 15.79], [0.07, 9.39, 17.4], [2.65, 7.44, 16.96], [-1.29, 4.66, 16.99], [-3.92, 4.68, 17.09], [-2.41, 2.7, 18.41], [-5.11, 6.83, 18.39], [-5.61, 8.4, 31.61], [-8.47, 7.87, 31.06], [-7.89, 10.74, 30.95], [-5.24, 11.06, 29.59], [-4.4, 13.84, 28.95], [-7.25, 8.05, 28.54], [-7.97, 10.46, 27.22], [-5.57, 12.15, 26.83], [-4.79, 9.4, 26.38], [-7.53, 7.7, 25.03], [-6.69, 10.54, 24.56], [-4.34, 12.21, 24.12], [-5.03, 9.03, 22.79], [-7.86, 8.9, 22.5], [-7.05, 11.78, 21.86], [-4.58, 11.75, 19.95], [-9.14, 7.56, 20.25], [-6.63, 8.57, 19.79], [-0.35, 4.69, 31.61], [-3.21, 4.15, 31.06], [-2.63, 7.02, 30.95], [0.02, 7.35, 29.59], [0.86, 10.13, 28.95], [-2.0, 4.34, 28.54], [-2.71, 6.74, 27.22], [-0.32, 8.44, 26.83], [0.46, 5.69, 26.38], [-2.27, 3.98, 25.03], [-1.51, 6.81, 24.62], [0.9, 8.45, 24.21], [0.27, 5.46, 22.89], [-2.56, 5.19, 22.48], [-1.85, 7.97, 21.93], [0.58, 7.98, 20.44], [-3.62, 3.2, 20.4], [-1.22, 4.8, 19.79], [-0.35, 10.26, 31.61], [-3.21, 9.72, 31.06], [-2.63, 12.59, 30.95], [-5.24, 5.49, 29.59], [-4.4, 8.27, 28.95], [-2.0, 9.91, 28.54], [-2.71, 12.31, 27.22], [-5.57, 6.58, 26.83], [-4.79, 3.83, 26.38], [-2.27, 9.55, 25.03], [-6.75, 4.92, 24.57], [-4.34, 6.65, 24.2], [0.18, 10.82, 22.89], [-2.71, 10.71, 22.3], [-7.2, 6.04, 21.94], [-4.48, 6.01, 20.75], [-3.91, 8.74, 20.06], [-1.0, 11.11, 19.83], [-5.61, 13.98, 31.61], [2.04, 6.01, 31.06], [2.62, 8.88, 30.95], [0.02, 1.78, 29.59], [0.86, 4.56, 28.95], [3.26, 6.19, 28.54], [2.54, 8.6, 27.22], [-0.32, 2.86, 26.83], [-10.05, 7.54, 26.38], [2.98, 5.84, 25.03], [-1.46, 1.18, 24.66], [0.97, 2.99, 24.24], [-5.05, 14.62, 22.82], [2.6, 7.11, 22.35], [-1.74, 2.52, 22.35], [1.07, 2.93, 20.55], [2.47, 5.23, 19.2], [3.77, 8.07, 19.85]], "relaxed_positions_A": [[-5.25, 9.41, 6.79], [-2.62, 7.3, 6.79], [-1.31, 12.07, 6.89], [-3.94, 12.07, 6.89], [-2.62, 10.12, 7.82], [-5.25, 14.03, 7.82], [-2.62, 12.98, 9.33], [-5.25, 11.17, 9.33], [-3.94, 8.36, 9.3], [-1.31, 8.36, 9.3], [-5.25, 13.93, 10.54], [-2.63, 10.22, 10.54], [-5.25, 9.29, 11.87], [-2.63, 7.43, 11.87], [-1.31, 12.07, 11.87], [-3.94, 12.07, 11.87], [-2.66, 10.19, 13.13], [-5.25, 13.97, 13.14], [-2.63, 12.99, 14.48], [-5.24, 11.16, 14.46], [-3.95, 8.34, 14.56], [-1.34, 8.34, 14.47], [-5.27, 13.9, 15.78], [-2.52, 10.32, 15.68], [-5.32, 9.33, 17.05], [-2.65, 7.35, 17.21], [-6.57, 4.62, 17.3], [-4.0, 11.98, 17.02], [-2.79, 9.91, 18.26], [-5.16, 13.92, 18.44], [0.01, 1.98, 6.79], [-7.88, 7.3, 6.79], [-6.56, 12.07, 6.89], [1.32, 4.64, 6.89], [-7.88, 10.12, 7.82], [-0.0, 6.6, 7.82], [2.63, 5.55, 9.33], [0.0, 3.73, 9.33], [-9.19, 8.36, 9.3], [-6.56, 8.36, 9.3], [0.0, 6.5, 10.54], [-7.88, 10.22, 10.54], [0.0, 1.86, 11.87], [-7.88, 7.43, 11.87], [-6.57, 12.07, 11.87], [1.31, 4.64, 11.87], [-7.89, 10.18, 13.12], [0.01, 6.53, 13.14], [2.62, 5.56, 14.45], [-0.03, 3.71, 14.46], [-9.19, 8.34, 14.56], [-6.59, 8.3, 14.45], [-0.06, 6.53, 15.78], [-7.84, 10.27, 15.67], [0.05, 1.89, 17.19], [-7.89, 7.22, 17.21], [-6.63, 12.06, 17.19], [1.28, 4.63, 16.88], [-8.06, 10.12, 18.29], [0.26, 6.51, 18.41], [0.01, 9.41, 6.79], [2.63, 7.3, 6.79], [-1.31, 4.64, 6.89], [-3.94, 4.64, 6.89], [-2.62, 2.69, 7.82], [-5.25, 6.6, 7.82], [-2.62, 5.55, 9.33], [-5.25, 3.73, 9.33], [1.32, 8.36, 9.3], [-1.31, 0.93, 9.3], [-5.25, 6.5, 10.54], [-2.63, 2.79, 10.54], [0.0, 9.29, 11.87], [2.63, 7.43, 11.87], [-1.31, 4.64, 11.87], [-3.94, 4.64, 11.87], [-2.63, 2.8, 13.17], [-5.22, 6.52, 13.14], [-2.65, 5.59, 14.54], [0.02, 11.14, 14.57], [1.3, 8.38, 14.54], [-1.32, 0.93, 14.47], [-5.32, 6.42, 15.78], [-2.66, 2.88, 15.77], [0.05, 9.38, 17.39], [2.65, 7.45, 16.97], [-1.32, 4.69, 17.16], [-3.94, 4.66, 17.17], [-2.47, 2.64, 18.43], [-5.16, 6.8, 18.36], [-5.64, 8.46, 31.67], [-8.49, 7.92, 31.13], [-7.91, 10.79, 31.01], [-5.26, 11.12, 29.66], [-4.42, 13.9, 29.01], [-7.28, 8.11, 28.6], [-8.0, 10.51, 27.29], [-5.6, 12.21, 26.89], [-4.82, 9.46, 26.44], [-7.55, 7.75, 25.09], [-6.73, 10.62, 24.66], [-4.37, 12.29, 24.21], [-5.02, 9.15, 22.88], [-7.83, 8.98, 22.55], [-7.07, 11.9, 21.89], [-4.68, 11.84, 20.07], [-9.13, 7.57, 20.31], [-6.64, 8.58, 19.79], [-0.38, 4.75, 31.67], [-3.24, 4.21, 31.13], [-2.66, 7.08, 31.01], [-0.01, 7.41, 29.66], [0.83, 10.19, 29.01], [-2.02, 4.39, 28.6], [-2.74, 6.8, 27.29], [-0.34, 8.49, 26.89], [0.43, 5.74, 26.44], [-2.3, 4.04, 25.09], [-1.52, 6.89, 24.71], [0.88, 8.53, 24.28], [0.25, 5.53, 22.94], [-2.54, 5.31, 22.53], [-1.81, 8.08, 21.99], [0.62, 8.05, 20.45], [-3.72, 3.34, 20.37], [-1.17, 4.79, 19.84], [-0.38, 10.32, 31.67], [-3.24, 9.78, 31.13], [-2.66, 12.65, 31.01], [-5.26, 5.55, 29.66], [-4.42, 8.33, 29.01], [-2.02, 9.97, 28.6], [-2.74, 12.37, 27.29], [-5.6, 6.63, 26.89], [-4.82, 3.88, 26.44], [-2.3, 9.61, 25.09], [-6.76, 5.0, 24.67], [-4.36, 6.72, 24.25], [0.19, 10.94, 22.95], [-2.66, 10.83, 22.41], [-7.16, 6.14, 22.02], [-4.48, 6.14, 20.78], [-3.87, 8.99, 20.19], [-1.18, 11.13, 19.86], [-5.64, 14.03, 31.67], [2.02, 6.07, 31.13], [2.6, 8.94, 31.01], [-0.01, 1.83, 29.66], [0.83, 4.61, 29.01], [3.23, 6.25, 28.6], [2.51, 8.66, 27.29], [-0.34, 2.92, 26.89], [-10.08, 7.6, 26.44], [2.95, 5.9, 25.09], [-1.47, 1.27, 24.74], [0.92, 3.05, 24.26], [-5.05, 14.73, 22.9], [2.6, 7.18, 22.41], [-1.87, 2.56, 22.37], [1.1, 2.92, 20.54], [2.46, 5.27, 19.18], [3.79, 8.04, 19.87]], "largest_force_eV_per_A": 0.061}, "notes_on_the_results": {"warnings": ["The joined cell has rearranged, moving an atom of Ti in TiSb₂ by 1.5 Å, and another search could end elsewhere."]}, "run_times": ["structure search with the learned potential PET-MAD and D3 (162 atoms): 476 s on 16 vCPUs (AMD EPYC).", "r²SCAN+rVV10 relaxation of a slab in our DFT code, 7 runs (90 to 162 atoms): 685 to 4,469 s each on 16 vCPUs (AMD EPYC, Intel Xeon).", "r²SCAN+rVV10 single point of a slab in our DFT code, 3 runs (162 atoms): 1,040 to 1,966 s each on 60 vCPUs (Intel Xeon).", "r²SCAN+rVV10 single point of a slab in our DFT code, 3 runs (90 atoms): 952 to 1,562 s each on 16 vCPUs (Intel Xeon).", "r²SCAN+rVV10 relaxation of a slab in our DFT code (72 atoms): 86 s on 16 vCPUs (Intel Xeon).", "r²SCAN+rVV10 single point of a slab in our DFT code (72 atoms): 97 s on 16 vCPUs (Intel Xeon)."]}